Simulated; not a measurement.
{"material": "amorphous SiO₂/largely crystalline HfO₂ with an oxide layer of 75% Ho and 25% Gd", "family": "dipole layers between amorphous silica and largely crystalline hafnia", "design": {"dopant": "Ho", "codopant": "Gd", "share": 25}, "added_cations_1e14_per_cm2": {"Gd": 1.81, "Ho": 5.44}, "method": "Learned potentials made this structure. NEP89 quenched the two films, and PET-MAD relaxed them, and then, with every mass set to 25 u, melted the middle of the stack at 5000 K, held it at 3200 K for 4.5 ps, cooled it to 1400 K in 9 ps and then to 100 K, and relaxed it. r²SCAN in VASP at 420 eV (PAW, Γ point, dipole correction) then relaxed it for up to 12 steps, towards 0.12 eV/Å. Atoms tagged 0 stayed where the potentials put them, and those tagged 2 moved as one body. A threshold shift is the vacuum step of a blank, which is the same stack with a layer of HfO₂, less this stack's. The learned potential is poor for open 4f shells, so it melted Y in place of Gd, and only the DFT relaxation tells the two apart. There Gd is trivalent, with its 4f electrons held in the core, so their levels are left out of the gap. The learned potential is poor for open 4f shells, so it melted Y in place of Ho, and only the DFT relaxation tells the two apart. There Ho is trivalent, with its 4f electrons held in the core, so their levels are left out of the gap. Our DFT code has no PAW file of Eu, Gd or Yb with 4f in the core, so VASP calculated these cells. The undoped ones are our DFT code's.", "check_against_measurements": "This method missed its check: for six elements, differences between mean shifts were 0.32 V off, where 0.25 was allowed and predicting no change gives 0.44. That supports a large change's direction, and not its size. The other quantities are unchecked. Measured with Gd alone, in other stacks: about −0.35 V from a cap of unknown dose, though +0.11 V without the gate's silicon overlayer (Caraveo-Frescas et al., Applied Physics Letters, 2012). No measured shift was compared for Ho.", "limits": "There is no silicon channel, gate metal or fixed charge, and the layer was put at the interface by hand. The potentials have no explicit long-range electrostatics. PET-MAD's energies favour large dipoles more than r²SCAN's do, so it probably exaggerates differences between layers. The slab's free faces can set its gap. The melt's height is fixed by an assumed volume for each oxide, which the added thickness mostly repeats.", "note": "This is one small glass. Its step scatters from glass to glass by 0.6 to 1.2 V, depending on the layer, so only the mean of many is a prediction. A state's shares are of its weight inside VASP's PAW spheres, and another division would give other shares.", "caution": "Some of these results are doubtful; see the notes after them.", "zero_of_the_shifts": "The blank only adds HfO₂ to HfO₂, which should shift nothing, yet its vacuum step lies 0.26 ± 0.05 V from that of the stack with no layer, for an unknown cause. So the zero of these shifts is unsure by about that much, and those from the blank were mostly more negative than the measured ones. This layer's mean shift is negative from the blank and positive from the stack with no layer, so the calculation doesn't show which way it moves a threshold.", "threshold_shift_of_all_cells_V": {"mean": -0.245, "standard_error": 0.076, "cells": 127, "mean_from_the_stack_with_no_layer": 0.015}, "r2SCAN": {"vacuum_step_hafnia_less_silica_eV": -0.71, "slab_gap_eV": 4.52, "highest_filled_state_shares": {"Si": 0.0, "O": 0.95, "Hf": 0.04, "Ho": 0.0, "Gd": 0.0}, "lowest_empty_state_shares": {"Si": 0.0, "O": 0.13, "Hf": 0.86, "Ho": 0.0, "Gd": 0.0}, "threshold_shift_V": 0.089, "largest_force_left_eV_per_angstrom": 0.19, "dopants": {"Gd": {"effective_coordination_number": 5.19, "oxygen_bond_angstrom": 2.22, "share_of_its_oxygens_on_Si": 0.55, "share_of_its_oxygens_on_Hf": 0.64}, "Ho": {"effective_coordination_number": 5.32, "oxygen_bond_angstrom": 2.243, "share_of_its_oxygens_on_Si": 0.69, "share_of_its_oxygens_on_Hf": 0.38}}, "Si_O_Si_bridges": 36, "oxygens_on_one_Si": 25, "O_O_bonds": 0}, "structure_from_the_learned_potentials": {"cell_angstrom": [10.5, 10.5, 29.0], "elements": "Si O O Si Si O O O O Si O O O Si O Si O Si O O O O Si O Si Si Si Si O O Si O O O Si Si Si Si O O O O Si O O O Si O O O O O O O O Si O O O O O O O O O Si O Si O Si O Si O O O Hf O O Hf O Hf Hf Hf O O Hf Hf O Hf O O O Hf O Hf O O O O O Hf Hf O O Hf O Hf O O O O O O Hf Hf O O Hf O O O O O Hf O Hf O O O Hf O Hf O O O Hf Hf O O Hf O O O O O Ho Ho O Ho O Ho O O O O O O Gd O Ho Ho O Gd O", "tags": "01111010111010101101110001110011001101001000010100111111110111100010000121221121212121122221121111212221221111211112212212112222221221121211212111111111111111111111", "positions_angstrom": [[6.169, 8.598, 8.394], [0.187, 0.104, 11.806], [9.721, 3.16, 9.595], [9.391, 10.082, 10.957], [4.363, 1.778, 16.371], [3.147, 6.063, 6.635], [2.068, 4.751, 10.625], [7.966, 6.501, 5.892], [5.376, 7.944, 9.735], [5.45, 2.291, 11.182], [7.228, 1.384, 17.971], [3.481, 0.656, 8.055], [4.02, 1.037, 17.817], [1.668, 5.991, 7.325], [4.478, 5.352, 9.83], [1.436, 3.488, 6.026], [0.375, 6.453, 11.311], [0.255, 0.863, 13.235], [7.749, 8.847, 8.586], [0.092, 5.418, 18.58], [5.167, 1.117, 10.079], [3.004, 7.221, 10.966], [9.06, 3.06, 6.372], [9.16, 4.525, 7.016], [2.323, 1.757, 8.243], [8.904, 3.218, 13.918], [2.36, 6.054, 15.035], [1.704, 6.344, 10.437], [2.502, 4.258, 5.013], [5.231, 5.897, 5.235], [8.69, 7.75, 9.402], [4.624, 0.615, 15.224], [0.892, 1.212, 8.764], [1.892, 6.64, 8.805], [4.54, 6.823, 10.597], [7.39, 1.978, 16.252], [6.396, 6.218, 6.379], [5.022, 6.106, 13.726], [6.425, 4.864, 7.316], [9.197, 1.808, 7.405], [2.296, 5.407, 16.495], [5.918, 7.503, 7.235], [6.14, 3.351, 6.739], [2.119, 2.193, 6.69], [5.834, 2.175, 7.809], [3.083, 3.022, 8.96], [3.899, 4.96, 5.662], [0.349, 10.294, 14.448], [10.445, 3.09, 5.431], [4.702, 3.563, 5.99], [7.535, 2.805, 14.712], [1.411, 1.938, 13.517], [6.68, 3.21, 10.773], [5.257, 6.657, 12.104], [4.039, 3.196, 11.294], [3.427, 4.104, 10.097], [9.293, 1.684, 13.351], [9.038, 0.659, 9.805], [7.493, 2.953, 5.857], [10.062, 3.889, 14.813], [7.962, 6.79, 10.516], [9.76, 8.694, 10.174], [9.071, 2.034, 16.604], [9.209, 6.753, 8.223], [0.376, 6.528, 6.405], [5.028, 0.92, 8.473], [6.353, 6.631, 14.429], [9.854, 1.72, 8.888], [5.696, 10.062, 7.973], [9.309, 6.097, 6.775], [1.32, 4.409, 7.386], [9.213, 4.841, 19.25], [7.504, 10.138, 22.169], [2.189, 6.245, 19.909], [2.25, 2.403, 23.935], [5.754, 3.774, 22.46], [8.926, 6.179, 20.115], [5.852, 3.599, 20.269], [4.005, 6.358, 23.562], [2.248, 0.927, 19.734], [2.253, 3.773, 22.462], [4.462, 9.118, 15.148], [9.253, 9.024, 22.462], [3.914, 8.854, 18.526], [5.756, 5.212, 23.986], [7.483, 2.271, 19.799], [0.402, 7.355, 19.826], [7.502, 7.612, 21.978], [0.505, 6.359, 23.562], [0.501, 7.611, 21.978], [9.253, 7.654, 23.935], [5.79, 6.294, 20.228], [0.677, 8.924, 15.855], [5.755, 10.462, 23.985], [2.335, 4.831, 18.435], [9.269, 8.951, 16.4], [2.081, 8.761, 20.288], [2.645, 9.317, 16.202], [2.25, 7.652, 23.937], [7.418, 0.397, 15.752], [2.253, 9.023, 22.464], [7.505, 6.359, 23.561], [3.998, 7.611, 21.979], [0.593, 0.301, 17.277], [0.504, 1.11, 23.56], [0.503, 10.137, 22.172], [0.637, 2.154, 19.816], [4.762, 4.57, 13.76], [3.084, 2.588, 15.785], [4.124, 6.104, 18.306], [0.5, 2.361, 21.976], [7.117, 6.538, 17.995], [9.333, 8.636, 20.355], [5.796, 5.059, 18.73], [7.498, 7.686, 19.818], [9.253, 10.462, 23.986], [3.997, 2.361, 21.976], [4.008, 2.202, 19.801], [0.505, 4.888, 22.172], [2.254, 10.461, 23.986], [7.858, 4.095, 18.614], [5.751, 2.404, 23.931], [3.755, 6.93, 14.535], [3.969, 7.4, 19.882], [2.256, 5.211, 23.987], [4.004, 1.11, 23.56], [9.251, 2.404, 23.931], [4.004, 4.887, 22.172], [5.751, 7.654, 23.934], [9.254, 3.775, 22.46], [9.354, 1.136, 19.461], [7.504, 1.11, 23.558], [4.003, 10.137, 22.172], [9.484, 3.582, 20.308], [8.857, 7.26, 14.018], [5.753, 9.025, 22.461], [2.205, 9.801, 18.418], [7.499, 2.363, 21.975], [5.775, 8.788, 20.315], [8.983, 0.133, 17.591], [9.255, 5.212, 23.986], [0.854, 8.287, 18.056], [7.504, 4.89, 22.17], [5.872, 9.185, 13.648], [5.689, 8.702, 16.507], [6.983, 0.572, 13.599], [7.539, 7.616, 16.124], [1.096, 3.066, 18.084], [3.366, 3.008, 13.573], [2.255, 3.501, 20.332], [10.383, 5.844, 13.41], [2.029, 4.968, 13.883], [4.075, 3.656, 18.44], [5.794, 2.602, 16.42], [5.743, 1.139, 20.021], [8.135, 9.827, 11.981], [7.709, 9.197, 18.408], [5.731, 10.067, 18.435], [1.142, 7.167, 14.908], [0.751, 2.369, 16.056], [7.339, 7.767, 12.613], [8.778, 4.28, 12.671], [8.36, 4.446, 10.514], [5.391, 1.706, 12.676]]}, "structure_after_r2SCAN": {"cell_angstrom": [10.5, 10.5, 29.0], "elements": "Si O O Si Si O O O O Si O O O Si O Si O Si O O O O Si O Si Si Si Si O O Si O O O Si Si Si Si O O O O Si O O O Si O O O O O O O O Si O O O O O O O O O Si O Si O Si O Si O O O Hf O O Hf O Hf Hf Hf O O Hf Hf O Hf O O O Hf O Hf O O O O O Hf Hf O O Hf O Hf O O O O O O Hf Hf O O Hf O O O O O Hf O Hf O O O Hf O Hf O O O Hf Hf O O Hf O O O O O Ho Ho O Ho O Ho O O O O O O Gd O Ho Ho O Gd O", "tags": "01111010111010101101110001110011001101001000010100111111110111100010000121221121212121122221121111212221221111211112212212112222221221121211212111111111111111111111", "positions_angstrom": [[6.169, 8.598, 8.394], [0.555, 0.076, 11.573], [9.832, 3.181, 9.536], [9.666, 10.08, 10.881], [4.943, 1.68, 16.104], [3.147, 6.063, 6.635], [2.169, 4.751, 10.605], [7.966, 6.501, 5.892], [5.425, 7.963, 9.725], [5.666, 2.355, 11.052], [7.978, 1.336, 17.703], [3.481, 0.656, 8.055], [4.569, 0.963, 17.555], [1.668, 5.991, 7.325], [4.54, 5.378, 9.71], [1.436, 3.488, 6.026], [0.49, 6.498, 11.279], [0.742, 0.85, 12.998], [7.749, 8.847, 8.586], [0.832, 5.41, 18.265], [5.254, 1.126, 10.062], [3.143, 7.177, 10.984], [9.06, 3.06, 6.372], [9.16, 4.525, 7.016], [2.323, 1.757, 8.243], [9.416, 3.17, 13.761], [2.829, 6.029, 14.806], [1.822, 6.35, 10.427], [2.502, 4.258, 5.013], [5.231, 5.897, 5.235], [8.764, 7.816, 9.352], [5.231, 0.503, 14.991], [0.892, 1.212, 8.764], [1.892, 6.64, 8.805], [4.673, 6.793, 10.57], [7.997, 1.847, 16.016], [6.396, 6.218, 6.379], [5.452, 6.072, 13.595], [6.425, 4.864, 7.316], [9.197, 1.808, 7.405], [2.906, 5.344, 16.235], [5.918, 7.503, 7.235], [6.14, 3.351, 6.739], [2.119, 2.193, 6.69], [5.834, 2.175, 7.809], [3.117, 3.017, 8.937], [3.899, 4.96, 5.662], [0.962, 10.265, 14.177], [10.445, 3.09, 5.431], [4.702, 3.563, 5.99], [8.062, 2.787, 14.577], [1.896, 1.941, 13.226], [6.868, 3.265, 10.559], [5.536, 6.576, 11.974], [4.264, 3.268, 11.185], [3.516, 4.12, 10.029], [9.792, 1.67, 13.157], [9.083, 0.677, 9.842], [7.493, 2.953, 5.857], [10.589, 3.858, 14.635], [8.087, 6.887, 10.506], [9.931, 8.735, 9.991], [9.73, 1.841, 16.25], [9.209, 6.753, 8.223], [0.376, 6.528, 6.405], [5.028, 0.92, 8.473], [6.741, 6.725, 14.272], [9.854, 1.72, 8.888], [5.696, 10.062, 7.973], [9.309, 6.097, 6.775], [1.32, 4.409, 7.386], [9.939, 4.825, 18.904], [8.253, 10.129, 21.807], [2.913, 6.231, 19.585], [3.0, 2.394, 23.573], [6.504, 3.765, 22.098], [9.646, 6.167, 19.762], [6.605, 3.606, 19.931], [4.755, 6.349, 23.2], [2.935, 0.907, 19.474], [3.003, 3.764, 22.1], [5.013, 9.001, 14.918], [10.003, 9.015, 22.1], [4.598, 8.81, 18.207], [6.506, 5.203, 23.624], [8.177, 2.278, 19.491], [1.126, 7.336, 19.494], [8.252, 7.603, 21.616], [1.255, 6.35, 23.2], [1.25, 7.602, 21.616], [10.003, 7.645, 23.573], [6.507, 6.278, 19.887], [1.314, 8.936, 15.608], [6.505, 10.454, 23.623], [3.045, 4.786, 18.156], [9.942, 8.974, 16.142], [2.81, 8.738, 19.961], [3.268, 9.304, 15.944], [3.0, 7.644, 23.575], [7.922, 0.295, 15.46], [3.002, 9.014, 22.102], [8.255, 6.35, 23.2], [4.748, 7.602, 21.617], [1.285, 0.293, 17.028], [1.254, 1.101, 23.198], [1.253, 10.128, 21.81], [1.342, 2.128, 19.51], [5.253, 4.537, 13.743], [3.65, 2.477, 15.534], [4.828, 6.056, 17.986], [1.25, 2.352, 21.614], [7.832, 6.496, 17.69], [10.067, 8.629, 19.99], [6.51, 5.041, 18.404], [8.214, 7.651, 19.488], [10.003, 10.453, 23.624], [4.747, 2.352, 21.614], [4.687, 2.164, 19.481], [1.255, 4.879, 21.811], [3.004, 10.452, 23.624], [8.593, 4.059, 18.266], [6.501, 2.395, 23.569], [4.182, 6.933, 14.328], [4.685, 7.364, 19.543], [3.006, 5.202, 23.625], [4.754, 1.101, 23.198], [10.001, 2.395, 23.569], [4.754, 4.878, 21.81], [6.501, 7.645, 23.572], [10.004, 3.766, 22.098], [10.061, 1.121, 19.203], [8.254, 1.102, 23.196], [4.753, 10.128, 21.81], [10.219, 3.582, 19.972], [9.259, 7.218, 13.905], [6.503, 9.016, 22.099], [2.917, 9.797, 18.133], [8.249, 2.354, 21.613], [6.505, 8.766, 19.969], [9.718, 0.086, 17.398], [10.005, 5.204, 23.624], [1.543, 8.294, 17.754], [8.254, 4.881, 21.808], [6.208, 9.197, 13.307], [6.288, 8.63, 16.229], [7.26, 0.572, 13.426], [8.18, 7.685, 15.915], [1.761, 3.039, 17.781], [3.774, 3.07, 13.411], [2.966, 3.485, 19.991], [10.753, 5.816, 13.338], [2.482, 4.974, 13.633], [4.779, 3.613, 18.138], [6.386, 2.44, 16.252], [6.436, 1.161, 19.684], [8.521, 9.796, 12.0], [8.395, 9.126, 18.067], [6.418, 10.048, 18.087], [1.595, 7.119, 14.739], [1.338, 2.326, 15.807], [7.713, 7.778, 12.53], [9.171, 4.267, 12.57], [8.566, 4.544, 10.476], [5.718, 1.824, 12.564]]}, "notes_on_the_results": {"known_limit": "Where our DFT code holds a lanthanide's 4f shell in the core, it uses pslibrary's PAW files with an added f projector. That projector was set by agreement with VASP, so a repeat in VASP isn't wholly independent. "}, "run_times": ["melt and quench of 2 cells with the learned potential PET-MAD, 64 runs (164 atoms): 2,476 to 5,236 s each on 4 vCPUs (AMD EPYC, Intel Xeon).", "r²SCAN relaxation in VASP, 128 runs (164 atoms): 1,748 to 6,874 s each on 16 vCPUs (AMD EPYC, Intel Xeon).", "HSE06 single point in VASP, 4 runs (164 atoms): 1,313 to 2,103 s each on 16 vCPUs (AMD EPYC, Intel Xeon)."]}